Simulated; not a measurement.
{"formula": "PdP2O6", "space_group": "C2/c", "property": "lattice thermal conductivity", "of": {"temperature_K": 300}, "method": {"name": "harmonic phonons by finite displacements in r²SCAN", "program": "Our DFT code for the forces and phonopy 4.13 for the interpolation, with our own scripts for the force constants and sums", "known_error": "In our tests of r²SCAN, 11 of 136 crystals with a measured structure had an imaginary mode, and in 7 crystals whose lowest mode was at 20i to 73i cm⁻¹, VASP's lay within 9 cm⁻¹ of it."}, "notes": ["The remaining notes are on the crystal's structure and ground state.", "In our tests on compounds of Rh, Ir, Pd, Pt or Au with oxygen or a halogen, the gap in r²SCAN was typically 30 to 50% narrower than HSE06's, which may itself be too wide."], "caution": "Some of these results are doubtful; see the notes after them.", "values": {"conductivity_W_per_m_K": null}, "structure": {"cell": {"a": 8.902, "b": 12.071, "c": 4.596, "beta": 96.81}, "sites": [["Pd", "4e", 0, 0.2265, 0.25], ["P", "8f", 0.2315, 0.4235, 0.4433], ["O", "8f", 0.1053, 0.107, 0.4964], ["O", "8f", 0.1127, 0.3419, 0.5023], ["O", "8f", 0.1995, 0.4648, 0.1139]], "relaxed_in": "r²SCAN", "starting_structure": "a calculated one from the Alexandria database"}, "ground_state": {"method": "r²SCAN", "program": "our DFT code", "energy_above_hull_meV_per_atom": 29, "magnetic_order": "none"}, "notes_on_the_results": {"notes": ["No conductivity was calculated, since the Boltzmann equation needs every phonon to be real.", "There are imaginary modes at 1 of the 6 wavevectors that were calculated. The lowest calculated mode is 19i cm⁻¹ at Γ. It has 63% of its kinetic energy on O and 34% on Pd. O moves furthest. So the crystal would probably distort at 0 K, unless zero-point motion prevents it. Heat can make such a structure stable, which harmonic phonons can't show.", "The remaining notes are on the crystal's structure and ground state.", "The crystal lies 29 meV per atom above another structure of this formula, a measured one (COD 1530535) in space group Pmna."]}, "run_times": {"this_property": ["Our DFT code, r²SCAN single point (18 atoms, 128 k-points): 47 s on 4 vCPUs (Intel Xeon).", "Our DFT code, r²SCAN single point, 124 runs: from 11 s (18 atoms, 128 k-points) to 84 s (36 atoms, 64 k-points) on 16 vCPUs, summing to 72 min.", "Our DFT code, r²SCAN DFPT permittivity and Born charges with their ground state (18 atoms, 72 k-points, further k-points of its own for the field's response): 31 s on 16 vCPUs (Intel Xeon).", "phonopy, phonon spectrum and thermal properties from given force constants (18 atoms): 6 s on 4 vCPUs (AMD EPYC).", "phonopy, phonon density of states from given force constants (18 atoms): 3 s on 4 vCPUs (AMD EPYC).", "Together these used 19 vCPU-hours."]}}